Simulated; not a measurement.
{"formula": "Nd3ReO7", "space_group": "Cmcm", "property": "effective masses", "method": {"name": "r²SCAN without spin–orbit coupling or phonons, as the bare bands' conductivity masses, averaged over each edge's carriers at 300 K", "program": "Our DFT code and BoltzTraP2 26.3.1", "known_error": "We have no test on magnets or on bands as narrow as its electrons' and holes', whose masses depend strongly on the functional, and whose real carriers often hop as small polarons."}, "notes": ["A carrier's mass is the harmonic mean over directions.", "The distance to the next band is the least at one k-point, among the states within 0.1 eV of the edge.", "Spin–orbit coupling on its heavy atoms can change the masses markedly.", "Real 4f levels, which are left out, can lie within the gap, and then take the place of a band edge.", "The moments are held in their order, which a real crystal may have lost at 300 K. Another order, even of nearly the same energy, can halve or double a heavy mass.", "Values are capped at 50 mₑ. A heavier mass is only rough, and the interpolation's noise can make it far too light.", "Coordinates of k are in the reciprocal axes of the conventional cell.", "The remaining notes are on the crystal's structure and ground state.", "Nd is calculated as trivalent, with its 4f electrons held in the core, so their moment and levels are left out. Its PAW file is pslibrary's, regenerated with an added f projector that was set by agreement with VASP.", "r²SCAN can choose the wrong magnetic order, or give one to a crystal that really has none."], "caution": "Some of these results are doubtful; see the notes after them.", "structure": {"cell": {"a": 10.906, "b": 7.416, "c": 7.639}, "sites": [["Nd", "4a", 0, 0, 0], ["Nd", "8g", 0.221, 0.3059, 0.25], ["Re", "4b", 0, 0.5, 0], ["O", "4c", 0, 0.4222, 0.25], ["O", "8g", 0.1309, 0.0249, 0.25], ["O", "16h", 0.1253, 0.3154, 0.5383]], "relaxed_in": "r²SCAN", "starting_structure": "a measured one from the Crystallography Open Database"}, "values": {"electron_mass_mₑ": 4.0, "electron_masses_by_direction_mₑ": {"along b": 1.5, "along a": 20, "along c": "over 50"}, "electron_density_of_states_mass_mₑ": 5.6, "effective_density_of_conduction_states_at_300_K_per_cm3": 3.3e+20, "conduction_bottom_at": "Γ", "distance_to_the_next_conduction_band_of_its_spin_eV": 0.64, "hole_mass_mₑ": 3.5, "hole_masses_by_direction_mₑ": {"along c": 1.6, "along a": 7.5, "along b": 10}, "hole_density_of_states_mass_mₑ": 5.2, "effective_density_of_valence_states_at_300_K_per_cm3": 3e+20, "valence_top_at": "zone-boundary point k = (0, 0, 0.5)", "distance_to_the_next_valence_band_of_its_spin_eV": 0.02}, "ground_state": {"method": "r²SCAN", "program": "our DFT code", "energy_above_hull_meV_per_atom": 40, "magnetic_order_without_4f_moments": "antiferromagnetic"}, "notes_on_the_results": {"notes": ["Electrons, whose edge lies at Γ: 1.47 mₑ along b, 20.3 along a and 63 along c, with a harmonic mean of 4.03. Their density-of-states mass, with all bands and valleys, is 5.60 mₑ. At the edge's own wavevector, the next band of its spin lies 0.72 eV higher. Among the states within 0.1 eV of the edge, that vertical distance falls to about 0.64 eV.", "The gap of these bands, 0.42 eV, is well under HSE06's, 1.62, but HSE06 can overstate the gaps of such compounds, so either may be the nearer.", "The real crystal may be a metal, without these band edges.", "The remaining notes are on the crystal's structure and ground state.", "Without a U, the gap in r²SCAN of a compound with moments on an open d shell can be several times too narrow.", "The ground state leaves out spin–orbit coupling, which is strong on Re, and can change or remove the moments, and with them the order and any gap."]}, "run_times": {"this_property": ["Our DFT code, r²SCAN single point with band energies, 5 runs (22 atoms, 128 k-points, spin-polarised): from 31 s (bands at 60 k-points) to 55 s (bands at 292 k-points) on 16 vCPUs (AMD EPYC), summing to 3.8 min.", "BoltzTraP2, band interpolation and Boltzmann transport (22 atoms, 6 bands, 577 irreducible k-points): 8 s on 4 vCPUs (AMD EPYC).", "Together these used 61 vCPU-minutes."]}}